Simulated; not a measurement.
{"formula": "Ti2SnS", "space_group": "R3m", "property": "Bader charges", "method": {"name": "r²SCAN, with Bader's analysis of the density", "program": "our DFT code", "known_error": "In our tests on over 100 crystals, our DFT code's and VASP's mean charges of an element differed by 0.01 e in the median, and by about 0.3 e at most, in perchlorates, where our DFT code's match a calculation with all the electrons."}, "notes": ["Sites are numbered by element in the order of the structure's list, and are given only where an element's atoms differ by 0.05 e or more.", "A Bader charge is not an oxidation state: in a salt it's usually smaller, and in an alloy it also counts how the atoms share the space.", "Our own script averages the atoms' charges, and gives any maximum of the density on a bond between two like atoms of a non-metal or metalloid to those atoms.", "Electrons between the atoms, as in an electride, count as an atom's unless the density has a maximum there.", "The values leave out spin–orbit coupling."], "caution": "The crystal's structure or ground state is in some doubt; see the notes after the results.", "structure": {"cell": {"a": 3.456, "c": 20.465}, "sites": [["Ti", "3a", 0, 0, 0], ["Ti", "3a", 0, 0, 0.2063], ["Sn", "3a", 0, 0, 0.435], ["S", "3a", 0, 0, 0.6038]], "relaxed_in": "r²SCAN", "starting_structure": "a calculated one from the Alexandria database"}, "values": {"mean_charges_e": {"Ti": 1.29, "Sn": -0.9, "S": -1.68}, "charges_of_unlike_sites_e": {"Ti1": 1.32, "Ti2": 1.26}, "mean_basin_volumes_Å3": {"Ti": 11.3, "Sn": 28.0, "S": 20.0}}, "ground_state": {"method": "r²SCAN", "program": "our DFT code", "energy_above_hull_meV_per_atom": 109, "magnetic_order": "antiferromagnetic", "kind_of_order_is_decided_in_this_method": false}, "notes_on_the_results": {"notes": ["The remaining notes are on the crystal's structure and ground state.", "The magnetic order is undecided, since the lowest states are too close to rank with confidence. Only some starts reach its moments, and DFT often gives such a metal moments that the real one lacks, so this one's may not be real."]}, "run_times": {"this_property": ["Our DFT code, r²SCAN single point with Bader charges (8 atoms, 1,600 k-points, spin-polarised): 72 s on 16 vCPUs (AMD EPYC)."]}}